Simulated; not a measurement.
{"formula": "NiInZrS3", "space_group": "P2_1/m", "property": "orbital make-up of the electronic states", "method": {"name": "r²SCAN, with Löwdin's projections of the states", "program": "our DFT code", "known_error": "In our tests on 61 crystals, our DFT code and VASP agreed within 0.05 eV on a centre and 1 point on a share nine times in ten, but another choice of orbitals often changes a share by 10 to 60% of itself, and typically moves a centre by 0.1 eV, or by 0.3 for an early metal's d and 0.7 for a metal's p."}, "notes": ["Our DFT code projects the states on free atoms' orbitals, made orthogonal by Löwdin's method, and our own script averages over energy, so counts and shares are approximate.", "A shell's centre is the mean energy of the middle 80% of its filled states, over all its element's atoms, and its marks are the means around their 10% and 90% points. Its count includes its share of the bonds, so a formally empty shell has one too.", "Energies are from the Fermi level, and states are counted down to −12 eV, or −17 for In 5s, In 5p, Zr 4d and S 3p. A shell may have gaps between its marks, so its centre is a mean and needn't be a level. Weight in a distant band can pull a mark far out, and the centre too.", "Densities of states are of both spins, and are converged to about 5%, except beside narrow peaks and in dips. Those at the Fermi level are averaged over about 0.1 eV, so beside a steep edge they take in its tail.", "The rest of the states lies in shells that aren't named, such as most elements' outer s, or in no orbital, as between the atoms. Most metals' empty p shells aren't projected on, so their neighbours' counts and shares take in part of that weight.", "These states are calculated without spin–orbit coupling, which would split In 5p.", "The remaining notes are on the crystal's structure and ground state.", "Without a U, r²SCAN can turn an insulating sulfide or selenide with moments into a metal, as r²SCAN did GaV₄S₈ in our tests, though most such metals had no gap in HSE06 either.", "r²SCAN can give a metal moments that are too large, or that the real one lacks, and can choose the wrong order."], "caution": "The crystal's structure or ground state is in some doubt; see the notes after the results.", "values": {"filled_shells": {"Ni 3d": {"electrons_per_atom": 8.8, "centre_eV": -1.94, "lower_mark_eV": -4.4, "upper_mark_eV": -0.5}, "In 5s": {"electrons_per_atom": 1.8, "centre_eV": -3.4, "lower_mark_eV": -6.4, "upper_mark_eV": -1.1}, "In 5p": {"electrons_per_atom": 1.0, "centre_eV": null, "lower_mark_eV": null, "upper_mark_eV": -1.6}, "Zr 4d": {"electrons_per_atom": 2.8, "centre_eV": null, "lower_mark_eV": null, "upper_mark_eV": -1.0}, "S 3p": {"electrons_per_atom": 4.6, "centre_eV": -3.89, "lower_mark_eV": -5.8, "upper_mark_eV": -1.5}}, "states_at_the_fermi_level_per_eV_per_atom": 0.32, "mean_states_per_eV_per_atom_in_ranges_from_the_fermi_level": {"−1.5 to 0 eV": 0.68, "−0.3 to 0 eV": 0.51, "0 to 0.3 eV": 0.37, "0 to 1.5 eV": 0.26}, "shares_at_the_fermi_level_percent": {"Ni 3d": 54, "S 3p": 26, "Zr 4d": 9, "In 5s": 5, "In 5p": 2, "the rest": 4}, "states_at_the_fermi_level_per_eV_per_atom_of_its_element": {"Ni 3d": 1.06, "In 5s": 0.099, "In 5p": 0.038, "Zr 4d": 0.17, "S 3p": 0.17}}, "structure": {"cell": {"a": 8.573, "b": 3.667, "c": 8.774, "beta": 111.05}, "sites": [["Ni", "2e", 0.0861, 0.25, 0.0924], ["In", "2e", 0.2162, 0.25, 0.7364], ["Zr", "2e", 0.6874, 0.25, 0.6661], ["S", "2e", 0.1185, 0.25, 0.364], ["S", "2e", 0.5335, 0.25, 0.3427], ["S", "2e", 0.8012, 0.25, 0.9741]], "relaxed_in": "r²SCAN", "starting_structure": "a calculated one from the Alexandria database"}, "ground_state": {"method": "r²SCAN", "program": "our DFT code", "energy_above_hull_meV_per_atom": 85, "magnetic_order": "antiferromagnetic", "kind_of_order_is_decided_in_this_method": false}, "notes_on_the_results": {"notes": ["Part of In 5p lies far down, among the s bands, which pull its lower mark down to −13.7 eV, and can pull its centre too, which comes out at −5.98 eV, so neither is given as a value.", "Part of Zr 4d lies far down, among the s bands, which pull its lower mark down to −10.4 eV, and can pull its centre too, which comes out at −3.88 eV, so neither is given as a value.", "Within 1.5 eV of the Fermi level the density of states, per eV and atom and averaged over about 0.1 eV, is highest (1.14) at −1.25 eV. It stays above half of that from −2.23 to −0.98 eV, which reaches beyond those 1.5 eV. Within 1.5 eV of the Fermi level it is lowest (0.10) at +0.50 eV.", "The remaining notes are on the crystal's structure and ground state.", "The magnetic order is undecided, since the lowest states are too close to rank with confidence."]}, "run_times": {"this_property": ["Our DFT code, r²SCAN single point with density of states (24 atoms, 120 k-points, 630-point k-mesh for the density of states, spin-polarised): 4.3 min on 16 vCPUs (Intel Xeon)."]}}